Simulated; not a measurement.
{"formula": "PbTe", "space_group": "Cmcm", "property": "electric field gradients and quadrupole couplings", "method": {"name": "r²SCAN+rVV10", "program": "dft", "known_error": "In our tests on 74 crystals, 83 quadrupole couplings of various elements lay typically 10% from the measured ones, and within 25% four times in five, though small ones can be far off."}, "notes": ["The gradients are for atoms at rest. Vzz is the tensor's principal value of largest size.", "Spin–orbit coupling is left out, which can move the gradients at and beside Pb and Te. In our tests it moved some heavy elements' by next to nothing, and Bi's in Bi₂Se₃ by over half.", "We haven't compared a gradient at Pb with measurement, so the known error doesn't cover it.", "The remaining notes are on the crystal's structure and ground state.", "The ground state's two gaps alone don't show whether spin–orbit coupling has inverted the bands.", "Without spin–orbit coupling, the gap in r²SCAN+rVV10 of a compound of Pb, Bi or Po can be far wider than the real one, as it is in PbTe and Bi₂Te₃.", "With spin–orbit coupling a gap in r²SCAN+rVV10 is usually too narrow, unless the bands are inverted, so it needn't be nearer the real one than the gap without."], "structure": {"cell": {"a": 4.529, "b": 12.696, "c": 4.702}, "sites": [["Pb", "4c", 0, 0.1312, 0.25], ["Te", "4c", 0, 0.3682, 0.25]], "relaxed_in": "r²SCAN+rVV10", "starting_structure": "a calculated one from the Alexandria database"}, "values": {"sites": {"Pb": {"Vzz_1e21_V_per_m2": -16.5, "asymmetry": 0.13, "Vzz_axis": "along b (towards a neighbouring Te)"}, "Te": {"Vzz_1e21_V_per_m2": -1.28, "asymmetry": 0.28}}}, "ground_state": {"method": "r²SCAN+rVV10", "program": "dft", "energy_above_hull_meV_per_atom": 49, "magnetic_order": "none"}, "notes_on_the_results": {"notes": ["By Löwdin's projections, Pb's p orbital along the axis of Vzz holds 0.63 electrons, and the two across it 0.59 each on average. These counts move charge from anions to cations, so they compare only between sites with like neighbours, and to about 0.03 electron. In our tests an imbalance of under 0.2 electron followed the gradient poorly.", "The remaining notes are on the crystal's structure and ground state.", "The crystal lies 49 meV per atom above another structure of this formula, a measured one (COD 9011358) in space group Fm-3m."]}, "run_times": {"this_property": ["r²SCAN+rVV10 single point with electric field gradients (4 atoms, 270 k-points): 9 s on 4 vCPUs (AMD EPYC).", "r²SCAN+rVV10 single point (4 atoms, 270 k-points): 11 s on 4 vCPUs (AMD EPYC).", "Together these used 80 vCPU-seconds."]}}